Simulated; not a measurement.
{"formula": "Ag2MoI4O14", "space_group": "C2/c", "property": "relaxed structure and ground state", "method": {"name": "MS2", "program": "VASP 6.6.1", "in_general": "The crystal is relaxed with density functional theory in VASP, a plane-wave PAW code, using MS2, a meta-GGA functional, with spin. DFT starts from a learned potential's guess (PET-MAD or PET-OMat) where that lies near the starting structure, and from the starting structure too where the guess goes far. A few collinear magnetic orders are tried wherever a moment survives, and the relaxation keeps the starting symmetry unless such an order lowers it. All this is at 0 K, for perfectly ordered crystals, without zero-point energy, spin–orbit coupling, a Hubbard U or long-range dispersion forces. VASP gives the energies, forces and stresses, and our own optimiser moves the atoms and the cell, with the stress corrected for the finite cutoff. In our tests, runs on one structure settled in states up to 0.17 eV per atom apart, and volumes were up to 8% too small."}, "values": {"volume_Å3_per_atom": 14.57, "density_g_per_cm3": 5.66, "formation_energy_eV_per_atom": -0.612, "band_gap_eV": 1.99, "least_direct_gap_eV": 2.11, "magnetic_order": "none"}, "structure": {"cell": {"a": 12.502, "b": 5.681, "c": 17.461, "beta": 99.39}, "sites": [["Ag", "8f", 0.1786, -0.0076, 0.4636], ["Mo", "4e", 0, 0.9241, 0.25], ["I", "8f", 0.0429, 0.4165, 0.5891], ["I", "8f", 0.2126, 0.5094, 0.8263], ["O", "8f", 0.0147, 0.1527, 0.8597], ["O", "8f", 0.0507, 0.3081, 0.9979], ["O", "8f", 0.1103, 0.1094, 0.2551], ["O", "8f", 0.114, 0.3733, 0.7483], ["O", "8f", 0.122, 0.3868, 0.391], ["O", "8f", 0.162, 0.2551, 0.5689], ["O", "8f", 0.2349, 0.251, 0.1212]], "relaxed_in": "MS2", "starting_structure": "a measured one from the Crystallography Open Database", "before_relaxation": {"space_group": "C2/c", "cell": {"a": 12.629, "b": 5.703, "c": 17.521, "beta": 99.78}, "sites": [["Ag", "8f", 0.1768, 0.0036, 0.461], ["Mo", "4e", 0, 0.9341, 0.25], ["I", "8f", 0.0413, 0.3962, 0.5886], ["I", "8f", 0.213, 0.4908, 0.8254], ["O", "8f", 0.0134, 0.1367, 0.8604], ["O", "8f", 0.0485, 0.3008, 0.9992], ["O", "8f", 0.1087, 0.1181, 0.2569], ["O", "8f", 0.1119, 0.3606, 0.7482], ["O", "8f", 0.127, 0.4086, 0.3911], ["O", "8f", 0.1612, 0.2468, 0.571], ["O", "8f", 0.2321, 0.2707, 0.1258]]}}, "measured": ["Measured at an unlisted temperature: a = 12.629 Å, b = 5.703 Å, c = 17.521 Å and β = 99.78° (Sun et al., Dalton Transactions, 2009; COD 7024506). The relaxed volume is 1.6% smaller. In the measured cell, the relaxed fractional coordinates put every atom within 0.15 Å of its measured place."], "notes_on_the_results": {"notes": ["Relaxed Ag₂MoI₄O₁₄: space group C2/c, 42 atoms in the primitive cell, 14.57 Å³ per atom, 5.66 g/cm³", "Neighbours: Ag has 6 O at 2.40 to 2.64 Å [distorted AgO₆ trigonal prism; 1 more O at 3.06 Å]. Mo has 6 O (2 at 1.73, 2 at 1.94 and 2 at 2.21 Å, the nearest two 105° apart) [MoO₆ octahedron, uneven bonds, angles 77 to 105°]. I1 has 5 O (3 at 1.83 to 1.94 and 2 at 2.25 to 2.42 Å). I2 has 3 O (1 at 1.81, 1 at 1.82 and 1 at 1.85 Å) [IO₃ trigonal pyramid]. O1 has 1 I at 1.94 Å, 1 Mo at 1.94 Å (I–O–Mo 130°) and 1 Ag at 2.64 Å. O2 and O5 have 2 I (1 at 1.82 to 1.87 and 1 at 2.25 to 2.42 Å) and 1 Ag at 2.48 to 2.61 Å. O3 has 1 Mo at 1.73 Å. O4 has 1 I at 1.85 Å and 1 Mo at 2.21 Å (I–O–Mo 131°). O6 has 1 I at 1.83 Å and 2 Ag at 2.40 and 2.59 Å. O7 has 1 I at 1.81 Å and 1 Ag at 2.40 Å (I–O–Ag 128°). The shortest Ag–Ag distance is 3.41 Å.", "Formation energy: −0.612 eV per atom, from fcc Ag (space group Fm-3m), bcc Mo (space group Im-3m), solid I₂ (space group Cmce) and O₂ molecules.", "Magnetism: no moments survive from a start with parallel spins.", "Band gap (MS2): 1.99 eV, indirect, from the zone-boundary point k = (1, 0, 0) to Γ. The least direct gap is 2.11 eV, at a point near k = (0.72, 0, −0.06). Here k is in the reciprocal axes of the conventional cell."]}, "run_times": {"this_calculation": ["The learned potential PET-MAD, first guess at the structure, which DFT may not use (42 atoms): 20 s on 4 vCPUs (AMD EPYC).", "VASP, MS2 single point (42 atoms, 12 k-points, spin-polarised, light settings): 7.7 min on 16 vCPUs (Intel Xeon).", "The learned potential PET-OMat, finite-difference Hessian to precondition DFT's relaxation, 2 runs (42 atoms): 14 to 19 s each on 4 vCPUs.", "VASP, MS2 relaxation (42 atoms, 12 k-points, 8 steps): 41 min on 16 vCPUs (AMD EPYC).", "VASP, MS2 relaxation (42 atoms, 48 k-points, 5 steps): 47 min on 32 vCPUs (AMD EPYC).", "VASP, MS2 single point with band energies (42 atoms, 15 k-points, bands at 131 k-points): 91 min on 16 vCPUs (AMD EPYC).", "Together these used 62 vCPU-hours."]}}